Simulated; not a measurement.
{"formula": "Ca2MgIr4P3", "space_group": "P-4m2", "property": "Mössbauer parameters", "of": {"nucleus": "193Ir"}, "method": {"name": "r²SCAN", "program": "dft", "known_error": "These runs use's own PAW data, which differ from the ground state's."}, "notes": ["Spin–orbit coupling is left out, which can move the gradients at and beside Ir. In our tests it moved some heavy elements' by next to nothing, and Bi's in Bi₂Se₃ by over half."], "values": {"sites": {"Ir1": {"isomer_shift_mm_per_s": -0.71, "quadrupole_splitting_mm_per_s": 0.59, "Vzz_1e21_V_per_m2": 3.81, "asymmetry": 0, "Vzz_axis": "along c"}, "Ir2": {"isomer_shift_mm_per_s": -0.69, "quadrupole_splitting_mm_per_s": 0.8, "Vzz_1e21_V_per_m2": 5.21, "asymmetry": 0, "Vzz_axis": "along c"}, "Ir3": {"isomer_shift_mm_per_s": 0.99, "quadrupole_splitting_mm_per_s": 5.59, "Vzz_1e21_V_per_m2": 36.1, "asymmetry": 0.17, "Vzz_axis": "at right angles to c"}}, "mean_isomer_shift_mm_per_s": 0.15}, "structure": {"cell": {"a": 4.022, "c": 10.208}, "sites": [["Ca", "2g", 0, 0.5, 0.2526], ["Mg", "1a", 0, 0, 0], ["Ir", "1c", 0.5, 0.5, 0.5], ["Ir", "1d", 0, 0, 0.5], ["Ir", "2g", 0, 0.5, 0.8499], ["P", "1b", 0.5, 0.5, 0], ["P", "2g", 0, 0.5, 0.6306]], "relaxed_in": "r²SCAN", "starting_structure": "a calculated one from the Alexandria database"}, "ground_state": {"method": "r²SCAN", "program": "dft", "energy_above_hull_meV_per_atom": 81, "magnetic_order": "none"}, "notes_on_the_results": {"notes": ["The parameters are for atoms at rest. Velocities are for the γ ray of 73 keV. The splitting has the sign of eQVzz, for the ground level's tabulated quadrupole moment Q of +751 mb (Stone, IAEA, INDC(NDS)-0833, 2021). A site's number counts its element's sites in the structure's order.", "By Löwdin's projections in the DFT code, Ir1's d orbitals hold 8.12 electrons, and dxy + dx²−y² − (dxz + dyz)/2 − dz² is −0.29, with z along the axis of Vzz; Ir2's d orbitals hold 8.09 electrons, and dxy + dx²−y² − (dxz + dyz)/2 − dz² is −0.15, with z along the axis of Vzz; Ir3's d orbitals hold 8.36 electrons, and dxy + dx²−y² − (dxz + dyz)/2 − dz² is −0.23, with z along the axis of Vzz. These counts move charge from anions to cations, so they compare only between sites with like neighbours, and to about 0.03 electron. A positive imbalance makes Vzz more positive, but uneven p orbitals, which aren't counted, often outweigh it.", "The isomer shift is against Ir metal, from the density at the nucleus by a straight line that is fitted to the measured shifts of 7 sites. So few sites make the known error itself unsure, and five of them are complex ions, which we calculated in salts of our own choice."]}, "run_times": {"this_property": ["r²SCAN single point with electric field gradients (10 atoms, 2,400 k-points): 80 s on 4 vCPUs (Intel Xeon).", "r²SCAN single point with electric field gradients on a coarser k-mesh as a check (10 atoms, 1,152 k-points): 62 s on 4 vCPUs (Intel Xeon).", "r²SCAN single point (10 atoms, 576 k-points): 41 s on 4 vCPUs (Intel Xeon).", "Together these used 12 vCPU-minutes."]}}